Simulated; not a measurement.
{"series": "Dopants on 3.12% of the B sites of cubic BN (2.7×10²¹ cm⁻³)", "what_changes": "the dopant", "about": "These values are gathered from the members' own records, and the series may have further members that aren't given here. A pair of members is compared in the methods that have both. The methods disagree on it if two put it in opposite orders, each by more than any stated margin, and it's otherwise too close to tell if one is within that margin. Signs are counted likewise. A percentage is null where the mean size is within the margin. Agreement between methods doesn't show that they're right.", "quantities": [{"quantity": "free electrons for each dopant, with holes negative", "methods_and_checks": ["Plane-wave PAW calculations in VASP 6.6.1 (our patched build) of ordered supercells with the undoped lattice, on r²SCAN's structures (with rVV10 in a layered host), with no spin–orbit coupling. Our own script unfolds their bands onto the host's."], "members": [{"member": "Be", "HSE06": -1.0, "r²SCAN": -1.0, "TASK": -1.0, "LAK": -1.0}, {"member": "C", "note": "It lowers its site's symmetry to the point group 3m. In HSE06, r²SCAN, TASK and LAK it has a moment. In HSE06, TASK and LAK a band edge isn't well defined. In r²SCAN other states lie between the host's edges, so the cell's own gap is narrower.", "HSE06": 0.0, "r²SCAN": 0.0, "TASK": 0.0, "LAK": 0.0}, {"member": "Mg", "note": "In HSE06, r²SCAN, TASK and LAK it has a moment. In HSE06, r²SCAN, TASK and LAK its carriers are neither clearly free nor clearly bound. In HSE06, r²SCAN, TASK and LAK a band edge isn't well defined."}, {"member": "Si", "HSE06": 1.0, "r²SCAN": 1.0, "TASK": 1.0, "LAK": 1.0}, {"member": "Zn", "note": "In HSE06, r²SCAN, TASK and LAK it has a moment. In HSE06, r²SCAN, TASK and LAK its carriers are neither clearly free nor clearly bound. In HSE06, r²SCAN, TASK and LAK a band edge isn't well defined."}, {"member": "Ge", "HSE06": 1.0, "r²SCAN": 1.0, "TASK": 1.0, "LAK": 1.0}, {"member": "Cd", "note": "In HSE06, r²SCAN, TASK and LAK it has a moment. In HSE06, r²SCAN, TASK and LAK a band edge isn't well defined.", "HSE06": 0.0, "r²SCAN": 0.0, "TASK": 0.0, "LAK": 0.0}, {"member": "Sn", "HSE06": 1.0, "r²SCAN": 1.0, "TASK": 1.0, "LAK": 1.0}], "agreement": {"margin": 0.15, "all methods": {"on_each_member's_sign": {"agree": 4, "disagree": 0, "too_close_to_tell": 2}, "on_each_pair's_order": {"agree": 11, "disagree": 0, "too_close_to_tell": 4}}, "r²SCAN against HSE06": {"on_each_member's_sign": {"agree": 4, "disagree": 0, "too_close_to_tell": 2}, "on_each_pair's_order": {"agree": 11, "disagree": 0, "too_close_to_tell": 4}, "mean_difference": 0.0, "mean_absolute_difference_as_percent_of_the_mean_size": 0.0, "mean_absolute_difference_in_changes_between_members_as_percent_of_their_mean_size": 0.0}, "TASK against HSE06": {"on_each_member's_sign": {"agree": 4, "disagree": 0, "too_close_to_tell": 2}, "on_each_pair's_order": {"agree": 11, "disagree": 0, "too_close_to_tell": 4}, "mean_difference": 0.0, "mean_absolute_difference_as_percent_of_the_mean_size": 0.0, "mean_absolute_difference_in_changes_between_members_as_percent_of_their_mean_size": 0.0}, "LAK against HSE06": {"on_each_member's_sign": {"agree": 4, "disagree": 0, "too_close_to_tell": 2}, "on_each_pair's_order": {"agree": 11, "disagree": 0, "too_close_to_tell": 4}, "mean_difference": 0.0, "mean_absolute_difference_as_percent_of_the_mean_size": 0.0, "mean_absolute_difference_in_changes_between_members_as_percent_of_their_mean_size": 0.0}}}, {"quantity": "the change in the gap between the host's band edges, at the undoped lattice, in eV", "methods_and_checks": ["Plane-wave PAW calculations in VASP 6.6.1 (our patched build) of ordered supercells with the undoped lattice, on r²SCAN's structures (with rVV10 in a layered host), with no spin–orbit coupling. Our own script unfolds their bands onto the host's. None of these functionals has the carriers' dynamical screening, which narrows a real doped crystal's gap, and only the hybrid has part of their exchange. The gap's narrowing by carriers missed our check: for Si in β-Ga₂O₃ and Zn in GaAs, HSE06 gave only about 12% of that inferred from measurements, and the meta-GGAs about 5%. For 11 isovalent dopants in tetrahedral hosts and In₂O₃, HSE06's change of gap, with the lattice free, always had the measured sign, and a median error of 0.02 eV, or 18% (15 to 34% in the meta-GGAs). It missed our check on the differences between one host's dopants. The array's shape matters. For 147 dopants in two shapes of cell, scaled to one concentration, r²SCAN's change of gap differed by a median of 0.012 eV (28% of it), and for one in ten by over 0.04 eV, or more than its own size. The edges are the host's own, at Γ and at X, and each is the mean of any states that the dopant splits, at one k-point of the cell. Its own states, a split-off one or another valley may lie further into the gap."], "members": [{"member": "Be", "HSE06": -0.106, "r²SCAN": -0.026, "TASK": -0.016, "LAK": -0.034}, {"member": "C", "note": "It lowers its site's symmetry to the point group 3m. In HSE06, r²SCAN, TASK and LAK it has a moment. In HSE06, TASK and LAK a band edge isn't well defined. In r²SCAN other states lie between the host's edges, so the cell's own gap is narrower.", "r²SCAN": -0.034}, {"member": "Mg", "note": "In HSE06, r²SCAN, TASK and LAK it has a moment. In HSE06, r²SCAN, TASK and LAK its carriers are neither clearly free nor clearly bound. In HSE06, r²SCAN, TASK and LAK a band edge isn't well defined."}, {"member": "Si", "HSE06": -0.285, "r²SCAN": -0.183, "TASK": -0.223, "LAK": -0.224}, {"member": "Zn", "note": "In HSE06, r²SCAN, TASK and LAK it has a moment. In HSE06, r²SCAN, TASK and LAK its carriers are neither clearly free nor clearly bound. In HSE06, r²SCAN, TASK and LAK a band edge isn't well defined."}, {"member": "Ge", "HSE06": -0.251, "r²SCAN": -0.155, "TASK": -0.195, "LAK": -0.195}, {"member": "Cd", "note": "In HSE06, r²SCAN, TASK and LAK it has a moment. In HSE06, r²SCAN, TASK and LAK a band edge isn't well defined."}, {"member": "Sn", "HSE06": -0.278, "r²SCAN": -0.183, "TASK": -0.228, "LAK": -0.249}], "agreement": {"margin": 0.01, "all methods": {"on_each_member's_sign": {"agree": 4, "disagree": 0}, "on_each_pair's_order": {"agree": 5, "disagree": 0, "too_close_to_tell": 1}}, "HSE06 against r²SCAN": {"on_each_member's_sign": {"agree": 4, "disagree": 0}, "on_each_pair's_order": {"agree": 5, "disagree": 0, "too_close_to_tell": 1}, "mean_difference": -0.0932, "mean_absolute_difference_as_percent_of_the_mean_size": 68.2, "mean_absolute_difference_in_changes_between_members_as_percent_of_their_mean_size": 13.4}, "TASK against r²SCAN": {"on_each_member's_sign": {"agree": 4, "disagree": 0}, "on_each_pair's_order": {"agree": 5, "disagree": 0, "too_close_to_tell": 1}, "mean_difference": -0.0288, "mean_absolute_difference_as_percent_of_the_mean_size": 24.7, "mean_absolute_difference_in_changes_between_members_as_percent_of_their_mean_size": 33.1}, "LAK against r²SCAN": {"on_each_member's_sign": {"agree": 4, "disagree": 0}, "on_each_pair's_order": {"agree": 5, "disagree": 0, "too_close_to_tell": 1}, "mean_difference": -0.0388, "mean_absolute_difference_as_percent_of_the_mean_size": 28.3, "mean_absolute_difference_in_changes_between_members_as_percent_of_their_mean_size": 35.1}}}, {"quantity": "the change in the gap once the lattice is free, in eV", "methods_and_checks": ["Plane-wave PAW calculations in VASP 6.6.1 (our patched build) of ordered supercells with the undoped lattice, on r²SCAN's structures (with rVV10 in a layered host), with no spin–orbit coupling. Our own script unfolds their bands onto the host's. None of these functionals has the carriers' dynamical screening, which narrows a real doped crystal's gap, and only the hybrid has part of their exchange. The gap's narrowing by carriers missed our check: for Si in β-Ga₂O₃ and Zn in GaAs, HSE06 gave only about 12% of that inferred from measurements, and the meta-GGAs about 5%. For 11 isovalent dopants in tetrahedral hosts and In₂O₃, HSE06's change of gap, with the lattice free, always had the measured sign, and a median error of 0.02 eV, or 18% (15 to 34% in the meta-GGAs). It missed our check on the differences between one host's dopants. The array's shape matters. For 147 dopants in two shapes of cell, scaled to one concentration, r²SCAN's change of gap differed by a median of 0.012 eV (28% of it), and for one in ten by over 0.04 eV, or more than its own size. The edges are the host's own, at Γ and at X, and each is the mean of any states that the dopant splits, at one k-point of the cell. Its own states, a split-off one or another valley may lie further into the gap. To that is added the undoped host's change of gap, in r²SCAN, under the strain that would free the doped cell."], "members": [{"member": "Be", "HSE06": -0.115, "r²SCAN": -0.035, "TASK": -0.025, "LAK": -0.043}, {"member": "C", "note": "It lowers its site's symmetry to the point group 3m. In HSE06, r²SCAN, TASK and LAK it has a moment. In HSE06, TASK and LAK a band edge isn't well defined. In r²SCAN other states lie between the host's edges, so the cell's own gap is narrower.", "r²SCAN": -0.038}, {"member": "Mg", "note": "In HSE06, r²SCAN, TASK and LAK it has a moment. In HSE06, r²SCAN, TASK and LAK its carriers are neither clearly free nor clearly bound. In HSE06, r²SCAN, TASK and LAK a band edge isn't well defined."}, {"member": "Si", "HSE06": -0.31, "r²SCAN": -0.208, "TASK": -0.249, "LAK": -0.25}, {"member": "Zn", "note": "In HSE06, r²SCAN, TASK and LAK it has a moment. In HSE06, r²SCAN, TASK and LAK its carriers are neither clearly free nor clearly bound. In HSE06, r²SCAN, TASK and LAK a band edge isn't well defined."}, {"member": "Ge", "HSE06": -0.287, "r²SCAN": -0.191, "TASK": -0.231, "LAK": -0.231}, {"member": "Cd", "note": "In HSE06, r²SCAN, TASK and LAK it has a moment. In HSE06, r²SCAN, TASK and LAK a band edge isn't well defined."}, {"member": "Sn", "HSE06": -0.336, "r²SCAN": -0.242, "TASK": -0.287, "LAK": -0.307}], "agreement": {"margin": 0.01, "all methods": {"on_each_member's_sign": {"agree": 4, "disagree": 0}, "on_each_pair's_order": {"agree": 6, "disagree": 0}}, "HSE06 against r²SCAN": {"on_each_member's_sign": {"agree": 4, "disagree": 0}, "on_each_pair's_order": {"agree": 6, "disagree": 0}, "mean_difference": -0.093, "mean_absolute_difference_as_percent_of_the_mean_size": 55.0, "mean_absolute_difference_in_changes_between_members_as_percent_of_their_mean_size": 10.7}, "TASK against r²SCAN": {"on_each_member's_sign": {"agree": 4, "disagree": 0}, "on_each_pair's_order": {"agree": 6, "disagree": 0}, "mean_difference": -0.029, "mean_absolute_difference_as_percent_of_the_mean_size": 20.1, "mean_absolute_difference_in_changes_between_members_as_percent_of_their_mean_size": 26.0}, "LAK against r²SCAN": {"on_each_member's_sign": {"agree": 4, "disagree": 0}, "on_each_pair's_order": {"agree": 6, "disagree": 0}, "mean_difference": -0.0388, "mean_absolute_difference_as_percent_of_the_mean_size": 22.9, "mean_absolute_difference_in_changes_between_members_as_percent_of_their_mean_size": 27.1}}}, {"quantity": "the lattice's mean linear strain over the dopants' density, in Å³", "methods_and_checks": ["r²SCAN in VASP 6.6.1 (our patched build): the stress of an ordered supercell, relaxed at the undoped lattice, over the host's stiffness. Against measured lattices, for 17 dopants in Si, Ge, diamond, GaAs, GaSb and two oxides, the median error in the strain over the dopants' density was 0.25 Å³, or 9%, with every sign right, which passed our check. In those oxides, Nb's in SrTiO₃ was 1% too large, and Sn's in In₂O₃ 37% too small. It has no layered host."], "members": [{"member": "Be", "r²SCAN": 0.85}, {"member": "C", "note": "It lowers its site's symmetry to the point group 3m. In HSE06, r²SCAN, TASK and LAK it has a moment. In HSE06, TASK and LAK a band edge isn't well defined. In r²SCAN other states lie between the host's edges, so the cell's own gap is narrower.", "r²SCAN": 0.42}, {"member": "Mg", "note": "In HSE06, r²SCAN, TASK and LAK it has a moment. In HSE06, r²SCAN, TASK and LAK its carriers are neither clearly free nor clearly bound. In HSE06, r²SCAN, TASK and LAK a band edge isn't well defined.", "r²SCAN": 3.35}, {"member": "Si", "r²SCAN": 2.45}, {"member": "Zn", "note": "In HSE06, r²SCAN, TASK and LAK it has a moment. In HSE06, r²SCAN, TASK and LAK its carriers are neither clearly free nor clearly bound. In HSE06, r²SCAN, TASK and LAK a band edge isn't well defined.", "r²SCAN": 3.21}, {"member": "Ge", "r²SCAN": 3.44}, {"member": "Cd", "note": "In HSE06, r²SCAN, TASK and LAK it has a moment. In HSE06, r²SCAN, TASK and LAK a band edge isn't well defined.", "r²SCAN": 5.25}, {"member": "Sn", "r²SCAN": 5.59}]}, {"quantity": "the Fermi level's depth into the conduction band, in eV", "methods_and_checks": ["Plane-wave PAW calculations in VASP 6.6.1 (our patched build) of ordered supercells with the undoped lattice, on r²SCAN's structures (with rVV10 in a layered host), with no spin–orbit coupling. Our own script unfolds their bands onto the host's. The rise of the absorption edge, or of the Fermi level over the valence edge, missed our check: for 10 donors in oxides and GaN, HSE06's was always above the measured one, by a median of 0.24 eV, or 82%, and the meta-GGAs' by 0.23 to 0.29 eV. It had the right order in 39 of the 41 pairs of one lab's samples that differ by over 0.05 eV. Between two shapes of cell, for 120 donors and acceptors in r²SCAN, the dopant's effect on the Fermi level differed by a median of 0.006 eV (2% of its depth), and for one in ten by over 0.04 eV (9%). Its effect on the mass differed by under 4% of the mass for nine in ten."], "members": [{"member": "Si", "HSE06": 0.774, "r²SCAN": 0.731, "TASK": 0.779, "LAK": 0.712}, {"member": "Ge", "HSE06": 0.781, "r²SCAN": 0.735, "TASK": 0.781, "LAK": 0.718}, {"member": "Sn", "HSE06": 0.736, "r²SCAN": 0.68, "TASK": 0.718, "LAK": 0.663}], "agreement": {"margin": 0.03, "all methods": {"on_each_member's_sign": {"agree": 3, "disagree": 0}, "on_each_pair's_order": {"agree": 2, "disagree": 0, "too_close_to_tell": 1}}, "r²SCAN against HSE06": {"on_each_member's_sign": {"agree": 3, "disagree": 0}, "on_each_pair's_order": {"agree": 2, "disagree": 0, "too_close_to_tell": 1}, "mean_difference": -0.0483, "mean_absolute_difference_as_percent_of_the_mean_size": 6.3, "mean_absolute_difference_in_changes_between_members_as_percent_of_their_mean_size": 28.9}, "TASK against HSE06": {"on_each_member's_sign": {"agree": 3, "disagree": 0}, "on_each_pair's_order": {"agree": 2, "disagree": 0, "too_close_to_tell": 1}, "mean_difference": -0.00433, "mean_absolute_difference_as_percent_of_the_mean_size": 1.0, "mean_absolute_difference_in_changes_between_members_as_percent_of_their_mean_size": 51.1}, "LAK against HSE06": {"on_each_member's_sign": {"agree": 3, "disagree": 0}, "on_each_pair's_order": {"agree": 2, "disagree": 0, "too_close_to_tell": 1}, "mean_difference": -0.066, "mean_absolute_difference_as_percent_of_the_mean_size": 8.6, "mean_absolute_difference_in_changes_between_members_as_percent_of_their_mean_size": 24.4}}}, {"quantity": "the electrons' optical mass, in free electron masses", "methods_and_checks": ["Plane-wave PAW calculations in VASP 6.6.1 (our patched build) of ordered supercells with the undoped lattice, on r²SCAN's structures (with rVV10 in a layered host), with no spin–orbit coupling. Our own script unfolds their bands onto the host's. The masses missed our check against measured plasma energies: for 10 pairs of host and dopant, HSE06's median error was 32%, and the meta-GGAs' 19 to 34%. In HSE06, Mo in In₂O₃ got no mass, and counts as a miss. P in Ge was within 1%, Sn in In₂O₃ about 10% too light, C in GaAs 45% too heavy, and Nb in SrTiO₃ 65% too light. Two labs' masses for Al in ZnO themselves differ by a factor of 1.8. Between two shapes of cell, for 120 donors and acceptors in r²SCAN, the dopant's effect on the Fermi level differed by a median of 0.006 eV (2% of its depth), and for one in ten by over 0.04 eV (9%). Its effect on the mass differed by under 4% of the mass for nine in ten."], "members": [{"member": "Si", "HSE06": 0.427, "r²SCAN": 0.448, "TASK": 0.424, "LAK": 0.455}, {"member": "Ge", "HSE06": 0.427, "r²SCAN": 0.449, "TASK": 0.425, "LAK": 0.455}, {"member": "Sn", "HSE06": 0.45, "r²SCAN": 0.484, "TASK": 0.464, "LAK": 0.494}], "agreement": {"margin": 0.04, "all methods": {"on_each_member's_sign": {"agree": 3, "disagree": 0}, "on_each_pair's_order": {"agree": 0, "disagree": 0, "too_close_to_tell": 3}}, "r²SCAN against HSE06": {"on_each_member's_sign": {"agree": 3, "disagree": 0}, "on_each_pair's_order": {"agree": 0, "disagree": 0, "too_close_to_tell": 3}, "mean_difference": 0.0257, "mean_absolute_difference_as_percent_of_the_mean_size": 5.9, "mean_absolute_difference_in_changes_between_members_as_percent_of_their_mean_size": null}, "TASK against HSE06": {"on_each_member's_sign": {"agree": 3, "disagree": 0}, "on_each_pair's_order": {"agree": 0, "disagree": 0, "too_close_to_tell": 3}, "mean_difference": 0.003, "mean_absolute_difference_as_percent_of_the_mean_size": 1.5, "mean_absolute_difference_in_changes_between_members_as_percent_of_their_mean_size": null}, "LAK against HSE06": {"on_each_member's_sign": {"agree": 3, "disagree": 0}, "on_each_pair's_order": {"agree": 0, "disagree": 0, "too_close_to_tell": 3}, "mean_difference": 0.0333, "mean_absolute_difference_as_percent_of_the_mean_size": 7.7, "mean_absolute_difference_in_changes_between_members_as_percent_of_their_mean_size": null}}}, {"quantity": "the electrons' optical mass over that of the undoped host's rigid bands with as many, less one, in %", "methods_and_checks": ["Plane-wave PAW calculations in VASP 6.6.1 (our patched build) of ordered supercells with the undoped lattice, on r²SCAN's structures (with rVV10 in a layered host), with no spin–orbit coupling. Our own script unfolds their bands onto the host's. Between two shapes of cell, for 120 donors and acceptors in r²SCAN, the dopant's effect on the Fermi level differed by a median of 0.006 eV (2% of its depth), and for one in ten by over 0.04 eV (9%). Its effect on the mass differed by under 4% of the mass for nine in ten."], "members": [{"member": "Si", "HSE06": -1.0, "r²SCAN": 1.0, "TASK": 1.0, "LAK": 1.0}, {"member": "Ge", "HSE06": -1.0, "r²SCAN": 2.0, "TASK": 1.0, "LAK": 1.0}, {"member": "Sn", "HSE06": 5.0, "r²SCAN": 10.0, "TASK": 11.0, "LAK": 10.0}], "agreement": {"margin": 8.0, "all methods": {"on_each_member's_sign": {"agree": 0, "disagree": 0, "too_close_to_tell": 3}, "on_each_pair's_order": {"agree": 0, "disagree": 0, "too_close_to_tell": 3}}, "r²SCAN against HSE06": {"on_each_member's_sign": {"agree": 0, "disagree": 0, "too_close_to_tell": 3}, "on_each_pair's_order": {"agree": 0, "disagree": 0, "too_close_to_tell": 3}, "mean_difference": 3.33, "mean_absolute_difference_as_percent_of_the_mean_size": null, "mean_absolute_difference_in_changes_between_members_as_percent_of_their_mean_size": null}, "TASK against HSE06": {"on_each_member's_sign": {"agree": 0, "disagree": 0, "too_close_to_tell": 3}, "on_each_pair's_order": {"agree": 0, "disagree": 0, "too_close_to_tell": 3}, "mean_difference": 3.33, "mean_absolute_difference_as_percent_of_the_mean_size": null, "mean_absolute_difference_in_changes_between_members_as_percent_of_their_mean_size": null}, "LAK against HSE06": {"on_each_member's_sign": {"agree": 0, "disagree": 0, "too_close_to_tell": 3}, "on_each_pair's_order": {"agree": 0, "disagree": 0, "too_close_to_tell": 3}, "mean_difference": 3.0, "mean_absolute_difference_as_percent_of_the_mean_size": null, "mean_absolute_difference_in_changes_between_members_as_percent_of_their_mean_size": null}}}]}